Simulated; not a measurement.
{"formula": "CdZnO2", "space_group": "Pc", "property": "Bader charges", "method": {"name": "r²SCAN, with Bader's analysis of the density", "program": "our DFT code", "known_error": "In our tests on over 100 crystals, our DFT code's and VASP's mean charges of an element differed by 0.01 e in the median, and by about 0.3 e at most, in perchlorates, where our DFT code's match a calculation with all the electrons."}, "notes": ["A Bader charge is not an oxidation state: in a salt it's usually smaller, and in an alloy it also counts how the atoms share the space.", "Our own script averages the atoms' charges, and gives any maximum of the density on a bond between two like atoms of a non-metal or metalloid to those atoms.", "The remaining notes are on the crystal's structure and ground state.", "The gap of an oxide of Zn, Cd, In or tetravalent Sn in r²SCAN is often half the real one."], "caution": "The crystal's structure or ground state is in some doubt; see the notes after the results.", "structure": {"cell": {"a": 5.334, "b": 3.115, "c": 6.065, "beta": 90.96}, "sites": [["Cd", "2a", 0, 0.0011, 0], ["Zn", "2a", 0.4895, 0.3373, 0.2784], ["O", "2a", 0.1266, 0.4772, 0.2512], ["O", "2a", 0.5916, 0.1712, 0.9714]], "relaxed_in": "r²SCAN", "starting_structure": "a calculated one from the Alexandria database"}, "values": {"mean_charges_e": {"Cd": 1.23, "Zn": 1.27, "O": -1.25}, "mean_basin_volumes_Å3": {"Cd": 14.4, "Zn": 10.6, "O": 12.7}}, "ground_state": {"method": "r²SCAN", "program": "our DFT code", "energy_above_hull_meV_per_atom": 102, "magnetic_order": "none"}, "notes_on_the_results": {"notes": ["The remaining notes are on the crystal's structure and ground state.", "Another structure of this formula, one from Alexandria in space group Pna2_1, lies 61 meV per atom below the crystal."]}, "run_times": {"this_property": ["Our DFT code, r²SCAN single point with Bader charges (8 atoms, 360 k-points): 43 s on 4 vCPUs (Intel Xeon)."]}}